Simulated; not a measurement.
{"material": "IrSn₂ on GaN(000-1)", "family": "contacts to nitride semiconductors", "design": {"semiconductor": "GaN", "face": "(000-1)", "contact": "IrSn2"}, "name": "IrSn₂ on GaN(000-1)", "semiconductor": "GaN", "semiconductor_face": "(000-1)", "contact": "IrSn2", "contact_structure": "relaxed from COD 9009019", "contact_space_group": "Fm-3m", "spin": "none, so any magnetic order is left out", "terminating_element": null, "segregated_element": null, "method": "Periodic cells of alternating semiconductor and contact, each with two interfaces and its own orientation of the contact, which takes the strain. The learned potential PET-MAD chose each cell's endings and arrangement. Our DFT code then relaxed all but the semiconductor's middle in r²SCAN (PAW, 480 eV). A barrier joins r²SCAN's Fermi level to the bulk's HSE06 band edges through the electrostatic potential in that middle, with spin–orbit coupling in the valence edge. It is the named face's, and the interface energy is the mean of that face's and the opposite one's. The interface energy is against the bulk semiconductor and the strained contact, whose strain energy is the learned potential's, at the chemical potentials given, which are in the middle of any range that is left free, and against the pure element for any added atoms. That with no reservoir has each cell at the potentials that favour it least, of those that the two crystals allow. A relaxation has settled once its forces are under 0.12 eV/Å and the next step promises under 0.03 eV, or once they are under 0.35 eV/Å and two steps have gained under 0.03 eV.", "check_against_measurements": {"summary": "This method failed its comparison with measurements on such contacts. Against published electron barriers of 13 contacts on GaN and AlN, it was 1.16 eV off (root mean square), though studies of n-type and p-type layers differ by more than that among themselves. Within one study, the difference between two contacts was 1.00 eV off, which is worse than the 0.42 eV of predicting none. AlGaN₂, BN, most compounds and interface energies are unchecked. That comparison came before the search was made to favour stoichiometric faces, and a rerun of most of its cases was still worse than predicting none. The calculated gaps of GaN and AlN are 3.15 and 5.61 eV, against a measured 3.43 (Liu et al., MRS Proceedings) and 6.02 (Physical Review B 82, 075208, 2010). So these values are this method's, and aren't known to be a real contact's.", "properties": {}}, "notes": ["with one cell, the barrier is that of the arrangement found, and another search could give a different one", "on this polar face the barrier is rough, as the potential's slope in the semiconductor's middle is followed in a straight line to the face", "every interface is clean and at 0 K; the search lets the outer 3 to 4 Å of each crystal mix, which for a reactive metal can take up most or all of the contact, as that may be only 11 Å thick", "the search is short and can miss the lowest arrangement, and the barriers have no image lowering or band bending", "the k-mesh is shifted to leave out the zone's centre, so states at a band's very edge aren't sampled; a negative barrier means that the Fermi level lies in the band, and its size is rough", "VASP supplied the band edges' small steps from the k-mesh to the true extrema, and the spin–orbit shift", "in choosing the cells, any more or less N than a stoichiometric face has was priced at whichever end of the semiconductor's range of chemical potentials favours it least", "the search could add or remove outer atoms, so the element that meets the contact needn't be the one that usually ends this face"], "electron_barrier_eV": 1.68, "hole_barrier_eV": 1.47, "hse06_band_gap_eV": 3.15, "interface_energy_J_per_m2": 1.75, "interface_energy_with_no_reservoir_J_per_m2": 1.75, "values_are": "means over the cells", "cells_without_a_result": 0, "barrier_standard_error_eV": 0.27, "barrier_standard_error_is": "from the 0.27 eV by which such a contact's cells usually scatter", "chemical_potentials_against_the_elements_eV": {"Ga": -0.65, "N": -0.65, "Ir": -0.57, "Sn": -0.29}, "cells": [{"contact_face": "(111)", "contact_strains_percent": [-6.3, -6.3], "area_angstrom2": 61.6, "formula": "Ga63Ir16N63Sn32", "electron_barrier_eV": 1.68, "hole_barrier_eV": 1.47, "interface_energy_J_per_m2": 1.75, "rough_electron_barrier_at_the_opposite_face_eV": 0.52, "k_mesh": [4, 4, 1], "largest_force_eV_per_angstrom": 0.106, "relaxation_settled": true, "thickest_mixed_layer_angstrom": 0.0, "contact_atoms": 48, "contact_atoms_over_3.6_angstrom_from_the_semiconductors": 38, "structure_from_the_learned_potential": {"lattice_angstrom": [[6.377, 5.523, 0.0], [-7.971, 2.761, 0.0], [1.745, 1.259, 40.477]], "species": ["Sn", "Sn", "Sn", "Sn", "Ir", "Ir", "Ir", "Ir", "Sn", "Sn", "Sn", "Sn", "Ga", "Ga", "Ga", "Ga", "Ga", "Ga", "N", "N", "Ga", "N", "N", "N", "N", "N", "Ga", "Ga", "Ga", "Ga", "Ga", "Ga", "Ga", "N", "N", "N", "N", "N", "N", "N", "Ga", "Ga", "Ga", "Ga", "Ga", "Ga", "Ga", "N", "N", "N", "N", "N", "N", "N", "Ga", "Ga", "Ga", "Ga", "Ga", "Ga", "Ga", "N", "N", "N", "N", "N", "N", "N", "Ga", "Ga", "Ga", "Ga", "Ga", "Ga", "Ga", "N", "N", "N", "N", "N", "N", "N", "Ga", "Ga", "Ga", "Ga", "Ga", "Ga", "Ga", "N", "N", "N", "N", "N", "N", "N", "Ga", "Ga", "Ga", "Ga", "Ga", "Ga", "Ga", "N", "N", "N", "N", "N", "N", "N", "Ga", "Ga", "Ga", "Ga", "Ga", "Ga", "Ga", "N", "N", "N", "N", "N", "N", "N", "Ga", "Ga", "Ga", "Ga", "Ga", "Ga", "Ga", "N", "N", "N", "N", "N", "N", "N", "Sn", "Sn", "Sn", "Sn", "Ir", "Ir", "Ir", "Ir", "Sn", "Sn", "Sn", "Sn", "Sn", "Sn", "Sn", "Sn", "Ir", "Ir", "Ir", "Ir", "Sn", "Sn", "Sn", "Sn", "Sn", "Sn", "Sn", "Sn", "Ir", "Ir", "Ir", "Ir", "Sn", "Sn", "Sn", "Sn"], "cartesian_positions_angstrom": [[4.342, 4.172, -15.571], [-2.869, 2.877, -15.357], [1.418, 1.27, -15.351], [0.609, 5.874, -15.195], [-1.132, 0.967, -14.707], [-1.854, 5.235, -14.583], [1.942, 3.703, -14.434], [-4.988, 2.492, -13.685], [-0.495, 3.213, -13.272], [3.06, 5.924, -13.227], [-1.275, 7.511, -13.214], [-4.156, 4.992, -13.148], [-4.8, 2.725, -11.056], [-1.567, 2.762, -10.777], [-3.223, 5.478, -10.69], [6.37, 5.511, -10.701], [3.202, 5.537, -10.664], [1.606, 2.783, -10.613], [-3.203, 3.612, -10.131], [-6.353, 3.685, -10.148], [-0.01, 5.532, -10.373], [1.579, 6.477, -10.073], [-1.571, 0.935, -10.05], [-1.636, 6.413, -10.019], [3.183, 3.695, -10.026], [0.017, 3.682, -10.008], [-3.196, 3.656, -8.153], [-6.357, 3.667, -8.141], [-1.581, 0.929, -8.086], [1.612, 6.47, -8.082], [3.185, 3.684, -8.057], [-1.623, 6.438, -8.033], [-0.0, 3.661, -8.021], [0.007, 5.527, -7.48], [1.598, 2.738, -7.469], [0.014, 0.004, -7.48], [-3.204, 5.493, -7.472], [3.195, 5.53, -7.469], [-1.608, 2.762, -7.465], [-4.781, 2.769, -7.476], [-4.781, 2.766, -5.508], [-3.191, 5.51, -5.5], [-1.602, 2.762, -5.498], [0.005, 5.526, -5.496], [0.006, 0.005, -5.504], [1.597, 2.751, -5.496], [3.191, 5.524, -5.498], [-6.374, 3.677, -4.877], [3.188, 3.68, -4.884], [-3.192, 3.678, -4.874], [-1.596, 6.442, -4.89], [-1.591, 0.919, -4.882], [0.001, 3.68, -4.888], [1.596, 6.446, -4.884], [-6.377, 3.682, -2.917], [3.188, 3.682, -2.917], [-3.188, 3.682, -2.917], [-1.594, 6.443, -2.917], [-1.594, 0.92, -2.917], [0.0, 3.682, -2.917], [1.594, 6.443, -2.917], [-4.783, 2.761, -2.277], [-3.188, 5.522, -2.277], [-1.594, 2.761, -2.277], [0.0, 5.522, -2.277], [0.0, 0.0, -2.277], [1.594, 2.761, -2.277], [3.188, 5.522, -2.277], [-4.783, 2.761, -0.32], [-3.188, 5.522, -0.32], [-1.594, 2.761, -0.32], [0.0, 5.522, -0.32], [0.0, 0.0, -0.32], [1.594, 2.761, -0.32], [3.188, 5.522, -0.32], [-6.377, 3.682, 0.32], [3.188, 3.682, 0.32], [-3.188, 3.682, 0.32], [-1.594, 6.443, 0.32], [-1.594, 0.92, 0.32], [0.0, 3.682, 0.32], [1.594, 6.443, 0.32], [-6.377, 3.682, 2.277], [3.188, 3.682, 2.277], [-3.188, 3.682, 2.277], [-1.594, 6.443, 2.277], [-1.594, 0.92, 2.277], [0.0, 3.682, 2.277], [1.594, 6.443, 2.277], [-4.783, 2.761, 2.917], [-3.188, 5.522, 2.917], [-1.594, 2.761, 2.917], [0.0, 5.522, 2.917], [0.0, 0.0, 2.917], [1.594, 2.761, 2.917], [3.188, 5.522, 2.917], [-4.772, 2.759, 4.869], [-3.194, 5.519, 4.867], [-1.594, 2.773, 4.867], [0.007, 5.523, 4.871], [0.001, 0.003, 4.874], [1.594, 2.771, 4.872], [3.183, 5.522, 4.871], [-6.362, 3.688, 5.48], [3.191, 3.682, 5.524], [-3.186, 3.684, 5.525], [-1.596, 6.431, 5.484], [-1.606, 0.932, 5.484], [-0.004, 3.686, 5.527], [1.595, 6.445, 5.53], [-1.619, 0.939, 7.425], [-3.186, 3.682, 7.487], [-1.599, 6.414, 7.426], [-6.344, 3.7, 7.422], [-0.015, 3.695, 7.49], [1.603, 6.452, 7.495], [3.194, 3.674, 7.487], [6.377, 5.525, 7.91], [1.577, 2.769, 8.094], [-0.002, 5.546, 8.126], [-4.777, 2.775, 8.132], [-3.177, 5.515, 8.146], [3.203, 5.512, 8.121], [-1.606, 2.753, 8.146], [-1.554, 8.298, 9.787], [1.512, 2.722, 10.052], [-0.013, 5.626, 10.095], [-4.812, 2.826, 10.12], [3.266, 5.471, 10.084], [-1.623, 2.706, 10.127], [-3.129, 5.526, 10.131], [-6.462, 3.654, 10.64], [-1.606, 6.586, 10.701], [1.68, 6.456, 10.672], [-0.056, 3.761, 10.676], [3.143, 3.594, 10.676], [-1.485, 0.842, 10.686], [-3.184, 3.677, 10.861], [-0.287, -0.033, 12.48], [-0.549, 4.074, 12.747], [2.977, 2.958, 12.727], [2.156, 6.606, 12.754], [-3.211, 3.643, 13.045], [0.719, 2.182, 14.124], [-0.127, 6.371, 14.164], [3.886, 5.04, 14.132], [-5.371, 3.194, 14.69], [-2.602, 5.667, 14.842], [-1.865, 2.014, 14.912], [1.461, 4.524, 15.19], [3.936, 4.983, 16.833], [-0.225, 6.507, 16.894], [0.7, 2.085, 16.847], [-3.512, 3.658, 17.032], [1.453, 4.532, 17.91], [-2.581, 5.917, 18.092], [-1.776, 1.825, 17.851], [-5.805, 3.142, 18.289], [6.087, 5.505, 19.164], [2.266, 6.801, 19.106], [2.986, 2.738, 19.185], [-0.928, 4.07, 19.048], [1.409, 4.552, 20.918], [-2.556, 5.94, 20.941], [-1.749, 1.822, 20.954], [-5.832, 3.155, 21.006], [-0.962, 4.128, 22.041], [3.019, 2.717, 22.062], [2.227, 6.855, 21.963], [6.116, 5.458, 22.144], [3.641, 5.017, 23.271], [-0.09, 6.388, 23.199], [0.625, 2.3, 23.141], [-3.356, 3.611, 23.069]]}, "structure_relaxed_in_r2scan": {"lattice_angstrom": [[6.377, 5.523, 0.0], [-7.971, 2.761, 0.0], [1.782, 1.221, 40.441]], "species": ["Sn", "Sn", "Sn", "Sn", "Ir", "Ir", "Ir", "Ir", "Sn", "Sn", "Sn", "Sn", "Ga", "Ga", "Ga", "Ga", "Ga", "Ga", "N", "N", "Ga", "N", "N", "N", "N", "N", "Ga", "Ga", "Ga", "Ga", "Ga", "Ga", "Ga", "N", "N", "N", "N", "N", "N", "N", "Ga", "Ga", "Ga", "Ga", "Ga", "Ga", "Ga", "N", "N", "N", "N", "N", "N", "N", "Ga", "Ga", "Ga", "Ga", "Ga", "Ga", "Ga", "N", "N", "N", "N", "N", "N", "N", "Ga", "Ga", "Ga", "Ga", "Ga", "Ga", "Ga", "N", "N", "N", "N", "N", "N", "N", "Ga", "Ga", "Ga", "Ga", "Ga", "Ga", "Ga", "N", "N", "N", "N", "N", "N", "N", "Ga", "Ga", "Ga", "Ga", "Ga", "Ga", "Ga", "N", "N", "N", "N", "N", "N", "N", "Ga", "Ga", "Ga", "Ga", "Ga", "Ga", "Ga", "N", "N", "N", "N", "N", "N", "N", "Ga", "Ga", "Ga", "Ga", "Ga", "Ga", "Ga", "N", "N", "N", "N", "N", "N", "N", "Sn", "Sn", "Sn", "Sn", "Ir", "Ir", "Ir", "Ir", "Sn", "Sn", "Sn", "Sn", "Sn", "Sn", "Sn", "Sn", "Ir", "Ir", "Ir", "Ir", "Sn", "Sn", "Sn", "Sn", "Sn", "Sn", "Sn", "Sn", "Ir", "Ir", "Ir", "Ir", "Sn", "Sn", "Sn", "Sn"], "cartesian_positions_angstrom": [[4.382, 4.207, -15.527], [-2.841, 2.898, -15.352], [1.435, 1.338, -15.32], [0.623, 5.837, -15.19], [-1.105, 1.016, -14.673], [-1.842, 5.23, -14.551], [2.008, 3.734, -14.362], [-4.958, 2.504, -13.701], [-0.448, 3.241, -13.229], [3.05, 5.963, -13.211], [-1.225, 7.536, -13.236], [-4.136, 4.966, -13.13], [-4.806, 2.726, -11.041], [-1.568, 2.766, -10.768], [-3.246, 5.476, -10.689], [6.373, 5.502, -10.719], [3.208, 5.539, -10.663], [1.588, 2.79, -10.713], [-3.205, 3.609, -10.116], [-6.356, 3.686, -10.15], [-0.015, 5.526, -10.376], [1.578, 6.476, -10.071], [-1.561, 0.934, -10.052], [-1.649, 6.405, -10.024], [3.16, 3.7, -10.025], [0.012, 3.679, -9.991], [-3.198, 3.655, -8.153], [-6.359, 3.674, -8.162], [-1.58, 0.928, -8.098], [1.607, 6.472, -8.09], [3.17, 3.683, -8.074], [-1.629, 6.437, -8.048], [0.0, 3.659, -8.031], [0.003, 5.528, -7.472], [1.594, 2.736, -7.456], [0.015, 0.003, -7.48], [-3.211, 5.498, -7.47], [3.192, 5.532, -7.469], [-1.608, 2.76, -7.457], [-4.786, 2.771, -7.471], [-4.785, 2.766, -5.511], [-3.196, 5.511, -5.505], [-1.604, 2.76, -5.499], [0.003, 5.525, -5.499], [0.006, 0.004, -5.51], [1.595, 2.75, -5.497], [3.19, 5.525, -5.504], [-6.376, 3.676, -4.873], [3.187, 3.682, -4.88], [-3.194, 3.679, -4.873], [-1.598, 6.442, -4.886], [-1.591, 0.918, -4.879], [-0.001, 3.681, -4.882], [1.596, 6.446, -4.88], [-6.377, 3.682, -2.917], [3.188, 3.682, -2.917], [-3.188, 3.682, -2.917], [-1.594, 6.443, -2.917], [-1.594, 0.92, -2.917], [0.0, 3.682, -2.917], [1.594, 6.443, -2.917], [-4.783, 2.761, -2.277], [-3.188, 5.522, -2.277], [-1.594, 2.761, -2.277], [0.0, 5.522, -2.277], [0.0, 0.0, -2.277], [1.594, 2.761, -2.277], [3.188, 5.522, -2.277], [-4.783, 2.761, -0.32], [-3.188, 5.522, -0.32], [-1.594, 2.761, -0.32], [0.0, 5.522, -0.32], [0.0, 0.0, -0.32], [1.594, 2.761, -0.32], [3.188, 5.522, -0.32], [-6.377, 3.682, 0.32], [3.188, 3.682, 0.32], [-3.188, 3.682, 0.32], [-1.594, 6.443, 0.32], [-1.594, 0.92, 0.32], [0.0, 3.682, 0.32], [1.594, 6.443, 0.32], [-6.377, 3.682, 2.277], [3.188, 3.682, 2.277], [-3.188, 3.682, 2.277], [-1.594, 6.443, 2.277], [-1.594, 0.92, 2.277], [0.0, 3.682, 2.277], [1.594, 6.443, 2.277], [-4.783, 2.761, 2.917], [-3.188, 5.522, 2.917], [-1.594, 2.761, 2.917], [0.0, 5.522, 2.917], [0.0, 0.0, 2.917], [1.594, 2.761, 2.917], [3.188, 5.522, 2.917], [-4.779, 2.758, 4.872], [-3.2, 5.52, 4.869], [-1.6, 2.773, 4.87], [0.001, 5.523, 4.873], [-0.004, 0.003, 4.878], [1.59, 2.771, 4.876], [3.178, 5.522, 4.874], [-6.368, 3.689, 5.48], [3.187, 3.684, 5.521], [-3.193, 3.685, 5.518], [-1.602, 6.431, 5.482], [-1.611, 0.933, 5.483], [-0.01, 3.688, 5.521], [1.59, 6.445, 5.526], [-1.63, 0.94, 7.427], [-3.2, 3.686, 7.481], [-1.61, 6.415, 7.428], [-6.355, 3.701, 7.426], [-0.026, 3.702, 7.488], [1.593, 6.452, 7.496], [3.181, 3.674, 7.487], [6.366, 5.526, 7.903], [1.562, 2.772, 8.086], [-0.011, 5.552, 8.128], [-4.784, 2.776, 8.129], [-3.19, 5.515, 8.143], [3.192, 5.512, 8.119], [-1.619, 2.761, 8.135], [-1.562, 8.287, 9.78], [1.488, 2.723, 10.046], [-0.038, 5.634, 10.106], [-4.835, 2.823, 10.124], [3.238, 5.469, 10.081], [-1.645, 2.727, 10.11], [-3.155, 5.533, 10.136], [-6.481, 3.659, 10.62], [-1.633, 6.589, 10.701], [1.663, 6.458, 10.68], [-0.084, 3.767, 10.671], [3.117, 3.593, 10.676], [-1.509, 0.864, 10.653], [-3.209, 3.681, 10.867], [-0.405, 0.132, 12.448], [-0.544, 4.043, 12.746], [2.956, 2.968, 12.73], [2.138, 6.586, 12.76], [-3.265, 3.628, 13.033], [0.712, 2.172, 14.11], [-0.071, 6.272, 14.2], [3.872, 5.033, 14.129], [-5.47, 3.137, 14.752], [-2.576, 5.731, 14.778], [-1.837, 1.963, 14.961], [1.504, 4.475, 15.239], [4.003, 4.997, 16.844], [-0.203, 6.46, 16.898], [0.691, 2.088, 16.846], [-3.375, 3.679, 17.017], [1.482, 4.514, 17.952], [-2.535, 5.938, 18.165], [-1.73, 1.812, 17.985], [-5.724, 3.145, 18.172], [6.219, 5.5, 19.173], [2.26, 6.788, 19.106], [3.011, 2.716, 19.167], [-0.88, 4.088, 19.11], [1.476, 4.541, 20.97], [-2.557, 5.937, 20.946], [-1.748, 1.789, 20.916], [-5.739, 3.149, 20.988], [-0.935, 4.103, 21.994], [3.046, 2.7, 22.15], [2.262, 6.836, 22.062], [6.172, 5.459, 22.095], [3.748, 5.005, 23.279], [-0.101, 6.383, 23.186], [0.629, 2.27, 23.13], [-3.292, 3.611, 23.099]]}}], "run_times": ["structure search with the learned potential PET-MAD (174 atoms): 563 s on 16 vCPUs (Intel Xeon).", "r²SCAN relaxation in our DFT code (174 atoms): 415 s on 16 vCPUs (Intel Xeon).", "r²SCAN single point in our DFT code (174 atoms): 1,687 s on 16 vCPUs (Intel Xeon)."]}